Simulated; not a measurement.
{"formula": "UPt3", "space_group": "P6_3/mmc", "property": "pair of antisites", "of": {"defect": "Pt and U on each other's sites", "charge": 0}, "method": {"name": "r²SCAN supercell, relaxed in a fixed cell", "program": "dft", "known_error": "It wasn't checked against measurement; in our tests larger cells changed it by up to 0.52 eV, and may change it by more where the two atoms aren't neighbours or leave their sites."}, "notes": ["Two nearby atoms of unlike elements, from among Pt and U, were exchanged in a ferromagnetic supercell of 48 atoms that repeats every 9.9 Å, and all atoms were relaxed in the fixed cell.", "The values leave out spin–orbit coupling.", "The remaining notes are on the crystal's structure and ground state.", "A partly filled 5f shell has several states in r²SCAN, and a calculation can end in one that is up to 0.1 eV per atom above the lowest, with another gap and another ranking of the magnetic orders. In our tests, r²SCAN's volumes for metals with moments on uranium ran from 4% too small to 7% too large.", "DFT can miss strong correlation in the 5f bands of uranium, so the real states at the Fermi level may be quite different.", "r²SCAN can give a metal moments that are too large, or that the real one lacks, and can choose the wrong order."], "caution": "The crystal's structure or ground state is in some doubt; see the notes after the results.", "structure": {"cell": {"a": 5.773, "c": 4.941}, "sites": [["U", "2c", "1/3", "2/3", 0.25], ["Pt", "6h", 0.8369, 0.6738, 0.25]], "relaxed_in": "r²SCAN", "starting_structure": "a measured one from the Crystallography Open Database"}, "values": {"energy_to_exchange_two_nearby_atoms_eV": 3.64}, "ground_state": {"method": "r²SCAN", "program": "dft", "energy_above_hull_meV_per_atom": 0, "magnetic_order": "ferromagnetic"}, "notes_on_the_results": {"notes": ["The cheapest pair is Pt–U (2.89 Å), whose exchange takes 3.64 eV.", "The mean distance to the atoms that were nearest to each site goes from 2.93 to 2.98 Å with U on Pt's site (9 Pt and 3 U, which end at 2.64 to 3.22 Å) and from 2.94 to 2.91 Å with Pt on U's site (1 U and 11 Pt, which end at 2.64 to 3.01 Å). Those atoms are each site's nearest before the swap, and needn't be so afterwards.", "The exchanged atoms' moments: U +1.7 μB, against +1.7 on its own site. Each is counted in a sphere whose size follows the atom's shortest bond, so part of a change can come from that. It changes the crystal's net moment by −0.24 μB.", "A learned potential (PET-OMat) gave DFT its first guesses, and found no other low minimum by pushing the atoms around this pair, leaving aside any in which it goes back. Also relaxed: Pt–U (3.00 Å), 0.49 eV higher. That comparison is only on the relaxation's coarser k-points.", "The remaining notes are on the crystal's structure and ground state.", "The ground state's moments on uranium are the spins alone, without the orbital moments that spin–orbit coupling brings. The real moments on uranium, and their order, may be quite different, and in many such metals they vanish.", "Spin–orbit coupling takes the ground state's density of states at the Fermi level from 1.11 to 0.88 per eV per atom. So large a change may come from a sharp peak, and is then unreliable."]}, "run_times": {"this_property": ["The learned potential PET-OMat, relaxations of a supercell with an antisite pair (48 atoms, 2 defect positions): 23 s on 16 vCPUs (AMD EPYC).", "r²SCAN relaxation in a fixed cell, 3 runs (48 atoms, 3×3×3 k-mesh, spin-polarised): from 4.8 min (4 steps) to 6.3 min (8 steps) on 16 vCPUs, summing to 17 min.", "r²SCAN single point, 8 runs (spin-polarised): from 14 s (8 atoms, 1,296 k-points) to 16 min (48 atoms, 6×6×6 k-mesh) on 16 vCPUs, summing to 32 min.", "r²SCAN single point (8 atoms, 162 k-points, spin-polarised): 16 s on 4 vCPUs (Intel Xeon).", "Together these used 13 vCPU-hours.", "Its runs, timed or not, include those on the perfect crystal."]}}